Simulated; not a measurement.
{"formula": "SrVAsO6", "space_group": "P-31c", "property": "effective masses", "method": {"name": "r²SCAN without spin–orbit coupling or phonons, as the bare bands' conductivity masses, averaged over each edge's carriers at 300 K", "program": "The DFT code and BoltzTraP2 26.3.1", "known_error": "We have no test on bands as narrow as its holes', whose masses depend strongly on the functional, and whose real carriers often hop as small polarons, while in our tests the electrons' masses of 12 semiconductors were 8% off HSE06's."}, "notes": ["A carrier's mass is the harmonic mean over directions.", "The distance to the next band is the least at one k-point, among the states within 0.1 eV of the edge.", "Values are capped at 50 mₑ. A heavier mass is only rough, and the interpolation's noise can make it far too light.", "Coordinates of k are in the reciprocal axes of the conventional cell.", "The remaining notes are on the crystal's structure and ground state.", "The gap in r²SCAN is typically 20 to 30% too narrow, by our tests."], "structure": {"cell": {"a": 4.949, "c": 10.742}, "sites": [["Sr", "2b", 0, 0, 0], ["V", "2c", "1/3", "2/3", 0.25], ["As", "2d", "2/3", "1/3", 0.25], ["O", "12i", 0.0063, 0.3917, 0.653]], "relaxed_in": "r²SCAN", "starting_structure": "a calculated one from the Alexandria database"}, "values": {"electron_mass_mₑ": 1.4, "electron_masses_by_direction_mₑ": {"in the ab plane": 0.95, "along c": "over 50"}, "electron_density_of_states_mass_mₑ": 2.6, "effective_density_of_conduction_states_at_300_K_per_cm3": 1e+20, "conduction_bottom_at": "Γ", "distance_to_the_next_conduction_band_eV": 0.0, "hole_mass_mₑ": 5.1, "hole_masses_by_direction_mₑ": {"in the ab plane": 5.6, "along c": 4.5}, "hole_density_of_states_mass_mₑ": 12, "effective_density_of_valence_states_at_300_K_per_cm3": 9.8e+20, "valence_top_at": "near k = (0.43, 0, 0)", "distance_to_the_next_valence_band_eV": 0.0}, "ground_state": {"method": "r²SCAN", "program": "dft", "energy_above_hull_meV_per_atom": 58, "magnetic_order": "none"}, "notes_on_the_results": {"notes": ["Electrons, whose edge lies at Γ: 0.95 mₑ in the ab plane and 62 along c, with a harmonic mean of 1.41. Their density-of-states mass, with all bands and valleys, is 2.59 mₑ. At the edge's own wavevector, the next band lies 0.03 eV higher. Among the states within 0.1 eV of the edge, that vertical distance falls to zero."]}, "run_times": {"this_property": ["r²SCAN single point with band energies (18 atoms, 48 k-points, bands at 40 k-points): 13 s on 4 vCPUs (AMD EPYC).", "r²SCAN single point with band energies, 4 runs (18 atoms, 48 k-points): from 12 s (bands at 154 k-points) to 26 s (bands at 320 k-points) on 16 vCPUs, summing to 71 s.", "BoltzTraP2, band interpolation and Boltzmann transport (18 atoms, 9 bands, 382 irreducible k-points): 5 s on 4 vCPUs (AMD EPYC).", "Together these used 20 vCPU-minutes."]}}